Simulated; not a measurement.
{"formula": "Ca5Ga6", "space_group": "Cmmm", "property": "plasma frequency and Fermi velocity", "method": {"name": "r²SCAN", "program": "The DFT code and BoltzTraP2 26.3.1", "known_error": "In our tests on 28 metals, its plasma frequencies missed the measured ones by 13% in the median and were mostly too high, most of all in the magnets Fe and FeSn, at 1.7 and 2.6 times the measured."}, "notes": ["BoltzTraP2 interpolated the bands from 429 irreducible k-points. The sums over the Fermi surface are at 300 K, without spin–orbit coupling. The plasma frequency is Drude's, unscreened. All electrons are taken to have one mean free path λ, which isn't calculated. Correlations that make electrons heavier are left out."], "structure": {"cell": {"a": 4.273, "b": 29.808, "c": 4.373}, "sites": [["Ca", "2a", 0, 0, 0], ["Ca", "4i", 0, 0.3843, 0], ["Ca", "4j", 0, 0.1965, 0.5], ["Ga", "4i", 0, 0.2741, 0], ["Ga", "4j", 0, 0.0859, 0.5], ["Ga", "4j", 0, 0.4588, 0.5]], "relaxed_in": "r²SCAN", "starting_structure": "a calculated one from the Alexandria database"}, "values": {"plasma_frequency_eV": 3.37, "rms_fermi_velocity_1e5_m_per_s": 4.42, "resistivity_times_mean_free_path_1e-16_ohm_m2": 20.9, "lowest_plasma_frequency_eV": 1.93, "highest_plasma_frequency_eV": 4.41, "resistivity_times_mean_free_path_along_best_axis_1e-16_ohm_m2": 13.3, "resistivity_times_mean_free_path_along_worst_axis_1e-16_ohm_m2": 52.7}, "ground_state": {"method": "r²SCAN", "program": "dft", "energy_above_hull_meV_per_atom": 8, "magnetic_order": "none"}, "notes_on_the_results": {"notes": ["The plasma frequency is 4.41 eV along c, 3.30 along a and 1.93 along b, with a root mean square of 3.37. On their own k-mesh, these sums have 0.56 states per eV and atom at the Fermi level.", "The resistivity times λ is 13.3 × 10⁻¹⁶ Ω m² along c, 20.1 along a and 52.7 along b, with a harmonic mean of 20.9."]}, "run_times": {"this_property": ["r²SCAN single point with band energies, 5 runs (11 atoms, 243 k-points): from 11 s (bands at 85 k-points) to 23 s (bands at 320 k-points) on 16 vCPUs (AMD EPYC), summing to 89 s.", "BoltzTraP2, band interpolation and Boltzmann transport, 3 runs (11 atoms): from 3 s (10 bands, 85 irreducible k-points) to 4 s (9 bands, 429 irreducible k-points) on 4 vCPUs (AMD EPYC), summing to 11 s.", "Together these used 24 vCPU-minutes."]}}